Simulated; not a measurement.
{"title": "Ligand exchange on a hydrogen-ended face, on Si(100)-(2×1), with one H on each dimer atom: Si(NCO)₄ binds at Si–H and loses NCO as HNCO", "sort": "ligand exchange on a hydrogen-ended face", "process": "Steps of this sort occur in a precursor's half-cycle of atomic layer deposition. These molecules and this surface are one of many combinations that were calculated for comparison, and need not be a working process.", "equation": "Si–H* + Si(NCO)₄ → Si–Si(NCO)₃* + HNCO", "notation": "A star marks what is bound to the surface. NCO is isocyanato.", "surface": "Si(100)-(2×1), with one H on each dimer atom", "molecules": ["Si(NCO)₄, tetrakis(isocyanato)silane", "HNCO, isocyanic acid"], "series": [{"series": "on several surfaces: Si(NCO)₄ binds at X–H and loses NCO as HNCO", "what_changes": "the surface", "here": "Si(100)-(2×1), with one H on each dimer atom"}, {"series": "on Si(100)-(2×1), with one H on each dimer atom: SiL₄ binds at Si–H and loses L as HL", "what_changes": "the ligand L", "here": "NCO"}], "method": {"slab": "The slab was cut from the bulk crystal, with 7 atomic layers and an H-capped back. The lowest 2 layers and their H are held. The cell has r²SCAN+rVV10's own lattice constants. This is the flat monohydride, whereas a wafer that was last cleaned in HF is rougher and richer in H. For this record DFT relaxed all but the 32 held atoms of the slab's 80 (Si₅₆H₂₄), in a periodic cell of 10.87 by 10.87 Å at 90° (1.18 nm²) that is 30 Å high. Any DFT that went into making the slab beforehand, as for its lattice constants, was done in our DFT code, another plane-wave PAW code.", "dft": "Plane-wave PAW DFT in VASP 6.6.1, with a cutoff of 500 eV, a 2×2 mesh of k-points shifted from Γ by 0.5 and 0.5 of a step, Gaussian smearing of 0.01 eV and a dipole correction. Each gas is one molecule in a box, at the same cutoff. The PAW datasets are VASP's C_GW_new, H_GW, N_GW_new, O_GW_new and Si, whose projectors are applied in real space on slabs. Structures were converged on r²SCAN+rVV10's own forces, to 0.03 eV/Å unless a doubt says otherwise, by our optimiser, in which a learned potential only chooses the next point. Each energy is then a single point from a fresh start, with its total moment held at a whole number. Where a closed shell on a slab had orbitals that polarise easily, or a narrow gap, a start with opposed moments was tried too, and a triplet if that won, if the gap was narrow or, in r²SCAN+rVV10, if one atom had filled and empty levels close together. A molecule with a small gap was tried at other total moments. Other methods began from r²SCAN+rVV10's moments, and on a slab kept an open shell's total. The lowest state is given, and that search can miss a lower one. The values in HSE06-D3(BJ), rev-vdW-DF2 and RPBE are such single points on r²SCAN+rVV10's structures, and not those methods' own minima or saddles. RPBE has no dispersion term, so can put a state that dispersion binds, as it does a large adsorbed molecule, far too high. Short launches in RPBE start each run, seed its spins, and print the charges of r²SCAN+rVV10's orbitals, which they then hold still. Their energies and forces, of which VASP can warn, aren't used.", "search": "Paths were searched with the potential PET-MAD (PET-MAD-S 1.6, learned from r²SCAN without spin), with D3(BJ) added. From 2 choices of reacting atoms it relaxed 224 poses with the bonds half made, tried to climb from 32 of them to saddles, and drove the bonds from 20 other starts, and found 14 paths, repeats included. A second learned potential made 176 further searches for saddles and relaxed 200 poses of the adsorbed gas. 7 of the lowest paths were then tried in DFT. The record gives one that runs downhill from the gas if there is one, and otherwise the lowest, preferring those without side reactions. Each saddle has a negative curvature in DFT, and was followed down on both sides. A lower path, or another reaction altogether, may exist. Any barrier between the gas and the path's start wasn't searched for in DFT.", "clusters": "A value “on a cluster” is the slab's in HSE06-D3(BJ), plus the named method's less HSE06-D3(BJ)'s on C4H10N4O4Si5, which is cut from each structure around the reacting atoms, with H on its 8 cut bonds. A gas is its own cluster. Those runs are PySCF's, all-electron and scalar-relativistic (X2C), with density fitting and no counterpoise correction. The functionals are in x2c-TZVPPall with added diffuse functions, and the VV10 and rVV10 terms are evaluated on densities that were converged without them. Whatever the cluster leaves out, such as most of a molecule's binding by dispersion, stays the hybrid's. As a test of the cut, the change from r²SCAN+rVV10 to HSE06-D3(BJ) in the barrier differs by 0.10 eV between cluster and slab, or 3% of that value. In six other cases, ωB97M-V's values on a cluster lay a mean 0.07 eV (6%) from its values on the whole slab in our DFT code, mostly binding more, and 0.19 eV (25%) for one adsorption.", "zero_point_terms": "They are harmonic, from the vibrations of 19 atoms at and around the reacting bonds, with all the others held. Each is for r²SCAN+rVV10's own states, and needn't suit a method whose value is between others. DFT's are from central differences of 0.03 Å, which soften the turning of an X–H, so that a free H₂'s or HF's reads up to about 200i cm⁻¹. "}, "known_errors": ["This sort of step hasn't been checked against measurements. Where 17 of our saddles' energies from the gas were set against experiments, mostly for small molecules on silicon and metals, r²SCAN+rVV10 was off by 0.38 eV on average (70% of their mean size), and too low in 16. On the same structures the error was 0.30 eV (55%) in rev-vdW-DF2, 0.28 eV (51%) in RPBE. These checks, and any counts of repeated searches, are from calculations in our DFT code, another code. On our DFT code's structures for 81 cases, VASP's barriers and energies differed from that code's by a mean 0.016 eV in r²SCAN+rVV10 (1.4% of their mean size), by 0.009 eV or less in HSE06-D3(BJ) and RPBE (under 1%), and by 0.031 eV in rev-vdW-DF2 (3%). In the 38 quickest of 64 cases that were repeated whole, r²SCAN+rVV10's values differed by a median 0.013 eV (1%). But three of those searches ended with another path or site, and had values up to fourfold, or 1.5 eV, apart.", "In 97 random steps of this kind, searched with one potential, a second search with twice the tries found a path more than 0.1 eV lower, or one with no barrier, in 16, where barriers averaged 0.9 eV. Three slower ones hadn't ended, and neither search can find a mechanism that wasn't among its routes.", "In our DFT code, a finer k-mesh moved barriers and reaction energies by under 0.01 eV on average (under 1%), and by 0.17 eV at most.", "Energies are electronic ones, extrapolated to no smearing, with no zero-point, thermal or entropy terms and no spin–orbit coupling. They hold for this slab and coverage, and the slab's size wasn't varied for this case."], "reacting_bonds": {"site_and_mechanism": "at a SiH bonded to three Si, with that group's own hydrogen", "bonds_to_form": ["H79–N84", "Si81–Si55"], "bonds_to_break": ["Si55–H79", "Si81–N84"]}, "outcome": "One saddle was found on the path.", "values": [{"quantity": "barrier", "definition": "The energy of the saddle less that of the adsorbed complex. The path itself starts 0.06 eV above the latter, and no barrier between those two was calculated.", "eV": {"r²SCAN+rVV10": 2.82, "HSE06-D3(BJ)": 2.66, "rev-vdW-DF2": 2.61, "RPBE": 2.73, "ωB97M-V on a cluster": 2.98}, "agreement": "The slab's 3 methods with dispersion span 0.21 eV, or 7% of r²SCAN+rVV10's value.", "zero_point_term_to_add_eV": {"r²SCAN+rVV10": -0.04}}, {"quantity": "saddle's energy from the gas", "definition": "The energy of the saddle less that of the reactants apart. It's negative where the saddle lies below the gas's level.", "eV": {"r²SCAN+rVV10": 2.25, "HSE06-D3(BJ)": 2.04, "rev-vdW-DF2": 2.08, "RPBE": 3.13, "ωB97M-V on a cluster": 2.37}, "agreement": "The slab's 3 methods with dispersion agree on the sign, and span 0.21 eV, or 9% of r²SCAN+rVV10's value. RPBE, without dispersion, has the same sign as r²SCAN+rVV10.", "zero_point_term_to_add_eV": {"r²SCAN+rVV10": -0.02}}, {"quantity": "reverse barrier", "definition": "The energy of the saddle less that of the path's end.", "eV": {"r²SCAN+rVV10": 2.04, "HSE06-D3(BJ)": 2.07, "rev-vdW-DF2": 1.96, "RPBE": 1.79, "ωB97M-V on a cluster": 2.2}, "agreement": "The slab's 3 methods with dispersion span 0.11 eV, or 5% of r²SCAN+rVV10's value.", "zero_point_term_to_add_eV": {"r²SCAN+rVV10": -0.06}}, {"quantity": "largest rise", "definition": "Each method's own largest rise from one state to a later one, between the reactants and the products, among the states that it calculated. In r²SCAN+rVV10 it's from the adsorbed complex to the saddle.", "eV": {"r²SCAN+rVV10": 2.82, "HSE06-D3(BJ)": 2.66, "rev-vdW-DF2": 2.61, "RPBE": 3.13, "ωB97M-V on a cluster": 2.98}, "agreement": "The slab's 3 methods with dispersion span 0.21 eV, or 7% of r²SCAN+rVV10's value.", "zero_point_term_to_add_eV": {"r²SCAN+rVV10": -0.04}}, {"quantity": "adsorption energy", "definition": "The energy of the adsorbed complex less that of the reactants apart. It's negative where the gas binds, before it reacts. Only places near the reacting sites were searched.", "eV": {"r²SCAN+rVV10": -0.57, "HSE06-D3(BJ)": -0.62, "rev-vdW-DF2": -0.52, "RPBE": 0.4, "ωB97M-V on a cluster": -0.61}, "agreement": "The slab's 3 methods with dispersion agree on the sign, and span 0.10 eV, or 18% of r²SCAN+rVV10's value. RPBE, without dispersion, has the opposite sign to r²SCAN+rVV10.", "zero_point_term_to_add_eV": {"r²SCAN+rVV10": 0.02}}, {"quantity": "reaction energy", "definition": "The energy of the products apart less that of the reactants apart. It's negative where the step releases energy. The surface after was relaxed from this path's end, and may not be in its lowest form.", "eV": {"r²SCAN+rVV10": 0.53, "HSE06-D3(BJ)": 0.29, "rev-vdW-DF2": 0.4, "RPBE": 0.99, "ωB97M-V on a cluster": 0.51}, "agreement": "The slab's 3 methods with dispersion agree on the sign, and span 0.24 eV, or 45% of r²SCAN+rVV10's value. RPBE, without dispersion, has the same sign as r²SCAN+rVV10.", "zero_point_term_to_add_eV": {"r²SCAN+rVV10": 0.01}}, {"quantity": "reaction energy before anything leaves", "definition": "The energy of the path's end less that of the reactants apart.", "eV": {"r²SCAN+rVV10": 0.21, "HSE06-D3(BJ)": -0.03, "rev-vdW-DF2": 0.13, "RPBE": 1.34, "ωB97M-V on a cluster": 0.18}, "agreement": "The slab's 3 methods with dispersion lie on both sides of zero, and span 0.24 eV, or 114% of r²SCAN+rVV10's value. RPBE, without dispersion, has the same sign as r²SCAN+rVV10.", "zero_point_term_to_add_eV": {"r²SCAN+rVV10": 0.04}}, {"quantity": "desorption energy of what leaves", "definition": "The energy of the products apart less that of the path's end. It includes the surface's relaxation afterwards, and no barrier to it was searched for.", "eV": {"r²SCAN+rVV10": 0.32, "HSE06-D3(BJ)": 0.32, "rev-vdW-DF2": 0.28, "RPBE": -0.35, "ωB97M-V on a cluster": 0.33}, "agreement": "The slab's 3 methods with dispersion agree on the sign, and span 0.04 eV, or 12% of r²SCAN+rVV10's value. RPBE, without dispersion, has the opposite sign to r²SCAN+rVV10.", "zero_point_term_to_add_eV": {"r²SCAN+rVV10": -0.04}}], "rate_constants": {"about": "log₁₀ of rates in s⁻¹ over one saddle at one site, by harmonic transition-state theory. Each takes its method's energies, and r²SCAN+rVV10's quantum vibrations of the atoms that the zero-point terms cover, with those under 50 cm⁻¹ raised to that. The spread is that of the methods with dispersion. It isn't the whole error, since tunnelling, other paths, anharmonic motion and the other atoms' entropy are left out. None is given where a barrier is too low for the theory, or from a molecule that the method binds by under 3kT. They haven't been checked against measurements, and aren't rates of growth or etching.", "tables": [{"of": "From the gas over the saddle. It's for a free site and an ideal gas at 1 Torr, and holds while adsorbed molecules mostly desorb again. None is given where they would mostly fill the site.", "rates": [{"celsius": 100, "log10_per_second": {"r²SCAN+rVV10": -32.0, "HSE06-D3(BJ)": -29.2, "rev-vdW-DF2": -29.8, "RPBE": -43.9, "ωB97M-V on a cluster": -33.7}, "spread_in_decades": 4.5}, {"celsius": 200, "log10_per_second": {"r²SCAN+rVV10": -25.5, "HSE06-D3(BJ)": -23.2, "rev-vdW-DF2": -23.7, "RPBE": -34.8, "ωB97M-V on a cluster": -26.8}, "spread_in_decades": 3.6}, {"celsius": 300, "log10_per_second": {"r²SCAN+rVV10": -21.2, "HSE06-D3(BJ)": -19.3, "rev-vdW-DF2": -19.7, "RPBE": -28.9, "ωB97M-V on a cluster": -22.3}, "spread_in_decades": 3.0}, {"celsius": 400, "log10_per_second": {"r²SCAN+rVV10": -18.1, "HSE06-D3(BJ)": -16.6, "rev-vdW-DF2": -16.9, "RPBE": -24.7, "ωB97M-V on a cluster": -19.0}, "spread_in_decades": 2.4}]}, {"of": "From the adsorbed complex over the saddle. The molecule can desorb instead, so this doesn't rank gases by how readily they react.", "rates": [{"celsius": 100, "log10_per_second": {"r²SCAN+rVV10": -25.2, "HSE06-D3(BJ)": -23.1, "rev-vdW-DF2": -22.3, "RPBE": null, "ωB97M-V on a cluster": -27.4}, "spread_in_decades": 5.1}, {"celsius": 200, "log10_per_second": {"r²SCAN+rVV10": -17.3, "HSE06-D3(BJ)": -15.6, "rev-vdW-DF2": -15.0, "RPBE": null, "ωB97M-V on a cluster": -18.9}, "spread_in_decades": 3.9}, {"celsius": 300, "log10_per_second": {"r²SCAN+rVV10": -12.1, "HSE06-D3(BJ)": -10.7, "rev-vdW-DF2": -10.2, "RPBE": null, "ωB97M-V on a cluster": -13.4}, "spread_in_decades": 3.2}, {"celsius": 400, "log10_per_second": {"r²SCAN+rVV10": -8.4, "HSE06-D3(BJ)": -7.2, "rev-vdW-DF2": -6.8, "RPBE": null, "ωB97M-V on a cluster": -9.6}, "spread_in_decades": 2.8}]}, {"of": "Backwards from the path's end over the saddle. The molecule can desorb instead, so this doesn't rank gases by how readily they react.", "rates": [{"celsius": 100, "log10_per_second": {"r²SCAN+rVV10": -14.8, "HSE06-D3(BJ)": -15.2, "rev-vdW-DF2": -13.6, "RPBE": null, "ωB97M-V on a cluster": -16.8}, "spread_in_decades": 3.2}, {"celsius": 200, "log10_per_second": {"r²SCAN+rVV10": -9.1, "HSE06-D3(BJ)": -9.4, "rev-vdW-DF2": -8.2, "RPBE": null, "ωB97M-V on a cluster": -10.8}, "spread_in_decades": 2.6}, {"celsius": 300, "log10_per_second": {"r²SCAN+rVV10": -5.5, "HSE06-D3(BJ)": -5.7, "rev-vdW-DF2": -4.7, "RPBE": null, "ωB97M-V on a cluster": -6.8}, "spread_in_decades": 2.1}, {"celsius": 400, "log10_per_second": {"r²SCAN+rVV10": -2.9, "HSE06-D3(BJ)": -3.1, "rev-vdW-DF2": -2.3, "RPBE": null, "ωB97M-V on a cluster": -4.1}, "spread_in_decades": 1.8}]}]}, "notes": ["A separate search over sites and conformers found no product of this equation alone that lies more than 0.05 eV below this path's.", "HSE06-D3(BJ)'s exact exchange is on VASP's coarser grid (PRECFOCK = Fast). "], "states": {"about": "All of these are r²SCAN+rVV10's, unless a key names another method. An atom's number is its place in the cell, and a bonded neighbour is any atom within about 1.3 times the sum of the covalent radii, which at a saddle can be a mere contact. Energies count from the surface before the step, with any arriving gas far away. An imaginary wavenumber is from DFT's curvature along a direction that the optimiser's model gave, so its size is roughly a lower limit. Stiff vibrations are the harmonic ones above 1300 cm⁻¹, of the atoms around the reacting bonds alone. A slab's gap and edges are those of the whole thin slab at its k-points, surface states and underside included, so they aren't the material's own. Those points omit Γ, so they can overstate even the slab's gap, and serve only to compare states. Where a molecule has no bound empty level, its LUMO is a state of its box. The dipole is the whole cell's, and is positive where its positive end is on top. Bader's charges are left out where their basins were doubtful, and on a slab with covalent bonds between like atoms, where their signs can mislead. Hirshfeld's are on another scale, and are usually several times smaller. ", "in_order": [{"state": "the surface before the step", "is": "a minimum", "lengths_Å": {"Si55–H79": 1.49}, "stiff_vibrations_per_cm": [2152, 2159], "bonded_neighbours_Å": {"Si55": "H79 1.49, Si47 2.35, Si42 2.36, Si54 2.41", "H79": "Si55 1.49"}, "hirshfeld_charges_e": {"Si55": 0.07, "H79": -0.07}, "gap_eV": {"r²SCAN+rVV10": 1.69, "HSE06-D3(BJ)": 2.12}, "band_edges_from_the_vacuum_eV": {"r²SCAN+rVV10": {"highest_filled": -5.26, "lowest_empty": -3.56}, "HSE06-D3(BJ)": {"highest_filled": -5.5, "lowest_empty": -3.38}}, "dipole_e_Å": 0.04}, {"state": "the arriving gas", "is": "a molecule of SiC₄N₄O₄", "lengths_Å": {"Si81–N84": 1.69}, "stiff_vibrations_per_cm": [1497, 1502, 1505, 1507, 2376, 2377, 2382, 2441], "bonded_neighbours_Å": {"Si81": "N90 1.68, N93 1.68, N87 1.68, N84 1.69", "N84": "C83 1.20, Si81 1.69"}, "hirshfeld_charges_e": {"Si81": 0.55, "N84": -0.24}, "homo_lumo_gap_eV": {"r²SCAN+rVV10": 6.77, "HSE06-D3(BJ)": 7.72}}, {"state": "the adsorbed complex", "is": "a minimum off the path, the lowest that was found with the gas whole, which may lie at another site", "energy_eV": -0.57, "lengths_Å": {"Si81–N84": 1.69, "C83–H79": 2.71, "C83–H76": 2.72}, "bonded_neighbours_Å": {"H76": "Si52 1.49", "H79": "Si55 1.49", "Si81": "N87 1.68, N93 1.69, N90 1.69, N84 1.69", "C83": "O82 1.17, N84 1.20", "N84": "C83 1.20, Si81 1.69"}, "hirshfeld_charges_e": {"H76": -0.09, "H79": -0.09, "Si81": 0.55, "C83": 0.27, "N84": -0.23}, "gap_eV": {"r²SCAN+rVV10": 1.69, "HSE06-D3(BJ)": 2.12}, "dipole_e_Å": 0.05}, {"state": "the path's start", "is": "a minimum", "energy_eV": -0.52, "lengths_Å": {"H79–N84": 2.94, "Si81–Si55": 4.8, "Si55–H79": 1.49, "Si81–N84": 1.68}}, {"state": "the saddle", "is": "a saddle", "energy_eV": 2.25, "lengths_Å": {"H79–N84": 1.1, "Si81–Si55": 3.04, "Si55–H79": 2.14, "Si81–N84": 1.81}, "angles_deg": {"Si55–H79–N84": 132, "Si81–N84–H79": 106, "H79–Si55–Si81": 50, "N84–Si81–Si55": 71}, "imaginary_wavenumber_per_cm": 396, "bonded_neighbours_Å": {"Si55": "Si47 2.36, Si42 2.41, Si54 2.42", "H79": "N84 1.10", "Si81": "N90 1.69, N93 1.69, N87 1.74, N84 1.81", "N84": "H79 1.10, C83 1.25, Si81 1.81"}, "hirshfeld_charges_e": {"Si55": -0.08, "H79": 0.08, "Si81": 0.49, "N84": -0.14}, "gap_eV": {"r²SCAN+rVV10": 1.39, "HSE06-D3(BJ)": 1.92}, "dipole_e_Å": 0.07}, {"state": "the path's end", "is": "a minimum", "energy_eV": 0.21, "lengths_Å": {"H79–N84": 1.02, "Si81–Si55": 2.32, "Si55–H79": 3.76, "Si81–N84": 3.42}, "bonded_neighbours_Å": {"Si55": "Si81 2.32, Si42 2.36, Si47 2.36, Si54 2.40", "H79": "N84 1.02", "Si81": "N87 1.70, N93 1.71, N90 1.72, Si55 2.32", "N84": "H79 1.02, C83 1.22"}, "hirshfeld_charges_e": {"Si55": 0.0, "H79": 0.1, "Si81": 0.4, "N84": -0.21}, "gap_eV": {"r²SCAN+rVV10": 1.7, "HSE06-D3(BJ)": 2.13}, "dipole_e_Å": -0.22}, {"state": "the surface after the step", "is": "a minimum", "lengths_Å": {"Si81–Si55": 2.32}, "stiff_vibrations_per_cm": [1466, 1476, 1488, 2146, 2345, 2350, 2396], "bonded_neighbours_Å": {"Si55": "Si81 2.32, Si47 2.36, Si42 2.36, Si54 2.41", "Si81": "N87 1.70, N90 1.70, N93 1.71, Si55 2.32"}, "hirshfeld_charges_e": {"Si55": 0.0, "Si81": 0.41}, "gap_eV": {"r²SCAN+rVV10": 1.7, "HSE06-D3(BJ)": 2.13}, "band_edges_from_the_vacuum_eV": {"r²SCAN+rVV10": {"highest_filled": -5.69, "lowest_empty": -3.99}, "HSE06-D3(BJ)": {"highest_filled": -5.96, "lowest_empty": -3.83}}, "dipole_e_Å": -0.24}, {"state": "the leaving gas", "is": "a molecule of CHNO", "lengths_Å": {"H79–N84": 1.01}, "stiff_vibrations_per_cm": [1329, 2334, 3648], "bonded_neighbours_Å": {"H79": "N84 1.01", "N84": "H79 1.01, C83 1.21"}, "hirshfeld_charges_e": {"H79": 0.16, "N84": -0.22}, "homo_lumo_gap_eV": {"r²SCAN+rVV10": 6.99, "HSE06-D3(BJ)": 7.81}}]}, "structures": {"about": "Positions in Å of the reacting groups and the atoms that hold them, with the vacuum along +z. The slab is periodic in its plane, so two bonded atoms may be printed a cell apart. The minima and saddles are r²SCAN+rVV10's.", "the path's start": "Si42 6.87 9.44 13.72; Si47 9.60 12.15 13.73; Si54 10.38 8.64 14.94; Si55 8.68 10.34 14.93; H79 8.34 10.71 16.33; Si81 8.26 12.93 18.95; O82 5.50 10.96 16.88; C83 6.18 11.61 17.57; N84 6.83 12.30 18.30; O85 8.33 13.47 22.86; C86 8.16 13.42 21.71; N87 7.93 13.41 20.53; O88 10.36 15.90 17.53; C89 9.58 15.08 17.80; N90 8.73 14.26 18.03; O91 11.20 10.54 17.89; C92 10.34 11.15 18.39; N93 9.48 11.75 18.97", "the saddle": "Si42 6.93 9.47 13.72; Si47 9.57 12.13 13.73; Si54 10.32 8.68 14.95; Si55 8.65 10.43 15.10; H79 6.77 10.34 16.12; Si81 7.91 11.39 17.89; O82 4.42 9.87 18.12; C83 5.40 10.27 17.67; N84 6.45 10.66 17.12; O85 7.31 11.90 21.73; C86 7.23 11.76 20.58; N87 7.07 11.62 19.39; O88 9.39 14.92 17.87; C89 8.80 13.95 17.62; N90 8.18 12.96 17.31; O91 11.56 10.11 18.32; C92 10.41 10.29 18.33; N93 9.22 10.45 18.40", "the path's end": "Si42 6.86 9.43 13.76; Si47 9.59 12.15 13.71; Si54 10.39 8.63 14.90; Si55 8.70 10.34 14.92; H79 5.79 11.68 16.88; Si81 8.58 10.81 17.20; O82 4.41 9.33 18.28; C83 4.83 10.13 17.54; N84 5.21 10.88 16.66; O85 7.47 7.30 18.61; C86 7.66 8.42 18.34; N87 7.81 9.59 18.11; O88 8.20 14.52 18.15; C89 8.01 13.41 17.85; N90 7.74 12.27 17.55; O91 12.16 10.15 18.73; C92 11.17 10.55 18.27; N93 10.17 11.03 17.80"}, "run_times": ["search for the step's paths with the learned potential PET-MAD and D3(BJ) (93 atoms): 5,663 s on 16 vCPUs (AMD EPYC).", "first guesses at the step's saddles with the learned potential PET-MAD and D3(BJ) (93 atoms): 287 s on 16 vCPUs (AMD EPYC).", "searches for saddles and their ends with a learned potential, and not DFT, 3 runs (93 atoms): 48 to 345 s each on one shared H100.", "relaxations with a learned potential, and not DFT, 2 runs (89 to 93 atoms): 45 s each on one shared H100.", "checks of the proposed structures with the learned potential PET-MAD and D3(BJ), 2 runs (93 atoms): 36 to 157 s each on 8 vCPUs (AMD EPYC, Intel Xeon).", "search for the lowest product with the learned potential PET-MAD and D3(BJ) (93 atoms): 393 s on 16 vCPUs (AMD EPYC).", "single points of a molecule or a capped cluster in HSE06-D3(BJ), ωB97M-V, r²SCAN+rVV10, in a triple-zeta basis, in PySCF, 2 runs (4 to 14 atoms): 16 to 55 s each on 8 vCPUs (AMD EPYC, Intel Xeon).", "single points of a molecule or a capped cluster in HSE06-D3(BJ), ωB97M-V, r²SCAN+rVV10, in a triple-zeta basis, in PySCF, 5 runs (13 to 27 atoms): 111 to 334 s each on 16 vCPUs (AMD EPYC, Intel Xeon)."]}